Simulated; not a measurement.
{"formula": "Ba2MgO3", "space_group": "C2/c", "property": "spin–orbit splittings at the band edges", "method": {"name": "r²SCAN with spin–orbit coupling", "program": "dft", "known_error": "In our tests on 11 semiconductors with no atom heavier than tellurium, r²SCAN's split-off energies were typically 5% under the measured ones (in Carrier and Wei, arXiv:cond-mat/0403409), while its gaps are usually too narrow, and its spin splittings have had only one test against measurement (Sakano et al., arXiv:1205.3005)."}, "notes": ["The bands, and so the gap, were made self-consistent with spin–orbit coupling, with no atom moved.", "The crystal has an inversion, which with time reversal keeps every level twofold, so no band's spins are split.", "Coordinates of k are in the reciprocal axes of the conventional cell.", "The remaining notes are on the crystal's structure and ground state.", "The gap in r²SCAN is typically 20 to 30% too narrow, by our tests."], "structure": {"cell": {"a": 5.905, "b": 11.414, "c": 12.616, "beta": 92.99}, "sites": [["Ba", "8f", 0.2357, 0.2054, 0.3496], ["Ba", "8f", 0.2417, 0.1065, 0.9247], ["Mg", "8f", 0.2342, 0.4992, 0.8342], ["O", "4e", 0, 0.002, 0.25], ["O", "4e", 0, 0.4129, 0.25], ["O", "8f", 0.1758, 0.3319, 0.8677], ["O", "8f", 0.2214, 0.0974, 0.5368]], "relaxed_in": "r²SCAN", "starting_structure": "a calculated one from the Materials Project"}, "values": {"r²SCAN_gap_without_the_coupling_eV": 4.11, "r²SCAN_gap_with_the_coupling_eV": 4.1, "valence_top_at": "near k = (0, 0.75, 0)", "conduction_bottom_at": "near k = (0, 0.89, 0)", "valence_spin_splitting_meV": 0, "valence_spin_splitting_coefficient_α_eV_Å": 0, "conduction_spin_splitting_meV": 0, "conduction_spin_splitting_coefficient_α_eV_Å": 0}, "ground_state": {"method": "r²SCAN", "program": "dft", "energy_above_hull_meV_per_atom": 31, "magnetic_order": "none"}, "notes_on_the_results": {"notes": ["Without the coupling, neither edge is a threefold level that lies clear of the other bands, so no split-off energy is given."]}, "run_times": {"this_property": ["r²SCAN+SOC single point with band energies (24 atoms, 24 k-points, with a search for the band edges over many further k-points): 11 min on 16 vCPUs (AMD EPYC)."]}}